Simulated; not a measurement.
{"formula": "Na8Sb2S", "space_group": "C2/m", "property": "orbital make-up of the electronic states", "method": {"name": "r²SCAN+rVV10, with Löwdin's projections of the states", "program": "our DFT code", "known_error": "In our tests on 61 crystals, our DFT code and VASP agreed within 0.05 eV on a centre and 1 point on a share nine times in ten, but another choice of orbitals often changes a share by 10 to 60% of itself, and typically moves a centre by 0.1 eV, or by 0.3 for an early metal's d and 0.7 for a metal's p."}, "notes": ["Our DFT code projects the states on free atoms' orbitals, made orthogonal by Löwdin's method, and our own script averages over energy, so counts and shares are approximate.", "A shell's centre is the mean energy of the middle 80% of its filled states, over all its element's atoms, and its marks are the means around their 10% and 90% points. Its count includes its share of the bonds, so a formally empty shell has one too.", "Energies are from the valence-band top, and states are counted down to −17 eV. A shell may have gaps between its marks, so its centre is a mean and needn't be a level. Weight in a distant band can pull a mark far out, and the centre too.", "The shares of the highest filled and the lowest empty state are means over any states that are degenerate with them. Those within 0.3 eV can differ, since a flatter band nearby can outweigh that state.", "These states are calculated without spin–orbit coupling, which would split Sb 5p.", "The remaining notes are on the crystal's structure and ground state.", "Without spin–orbit coupling, a narrow gap in r²SCAN+rVV10 of a compound of Sb, Te, Hg or Tl can be too wide as well as too narrow."], "caution": "Some of these results are doubtful; see the notes after them.", "structure": {"cell": {"a": 17.737, "b": 5.19, "c": 6.743, "beta": 112.06}, "sites": [["Na", "4i", 0.1058, 0, 0.4105], ["Na", "4i", 0.1489, 0, 0.9365], ["Na", "4i", 0.2842, 0, 0.7306], ["Na", "4i", 0.4933, 0, 0.2333], ["Sb", "4i", 0.3331, 0, 0.3228], ["S", "2a", 0, 0, 0]], "relaxed_in": "r²SCAN+rVV10", "starting_structure": "a calculated one from the Alexandria database"}, "values": {"filled_shells": {"Sb 5s": {"electrons_per_atom": 1.7, "centre_eV": -7.91, "lower_mark_eV": -8.1, "upper_mark_eV": -7.1}, "Sb 5p": {"electrons_per_atom": 4.8, "centre_eV": -0.95, "lower_mark_eV": -1.9, "upper_mark_eV": -0.3}, "S 3p": {"electrons_per_atom": 5.3, "centre_eV": -2.56, "lower_mark_eV": -2.9, "upper_mark_eV": -1.5}}, "shares_within_0.3_eV_of_the_valence_band_top_percent": {"Sb 5p": 92, "S 3p": 2, "the rest": 6}, "shares_within_0.3_eV_of_the_conduction_band_bottom_percent": {"Sb 5s": 22, "Sb 5p": 9, "S 3p": 2, "the rest": 68}, "shares_of_the_highest_filled_state_percent": {"Sb 5p": 98, "the rest": 2}, "shares_of_the_lowest_empty_state_percent": {"Sb 5s": 25, "Sb 5p": 1, "the rest": 74}}, "ground_state": {"method": "r²SCAN+rVV10", "program": "our DFT code", "energy_above_hull_meV_per_atom": 40, "magnetic_order": "none"}, "notes_on_the_results": {"notes": ["The rest of the states lies in shells that aren't named, such as most elements' outer s, or in no orbital, as between the atoms. At the conduction-band bottom it is so large that the named shells are a poor description. Most metals' empty p shells aren't projected on, so their neighbours' counts and shares take in part of that weight."]}, "run_times": {"this_property": ["Our DFT code, r²SCAN+rVV10 single point with density of states (11 atoms, 180 k-points, 1,089-point k-mesh for the density of states): 41 s on 16 vCPUs (Intel Xeon)."]}}